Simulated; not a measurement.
{"formula": "CrRh2O6", "space_group": "P-31m", "property": "magnetocrystalline anisotropy and orbital moments", "method": {"name": "r²SCAN with spin–orbit coupling, by second variation with a local stand-in for r²SCAN's exchange–correlation kernel in the spins' response", "program": "dft", "known_error": "On 20 ferromagnetic metals in our tests, given their measured structures and orders, it had the measured easy direction for 15 and the anisotropy constant within a factor of two for 10, but another order can reverse its sign."}, "notes": ["The finest k-mesh has 4,608 points, with 60 empty bands and a smearing of 0.1 eV.", "The remaining notes are on the crystal's structure and ground state.", "Without a U, r²SCAN can turn an insulating oxide or halide with moments into a metal.", "r²SCAN can give a metal moments that are too large, or that the real one lacks, and can choose the wrong order."], "caution": "The crystal's structure or ground state is in some doubt; see the notes after the results.", "structure": {"cell": {"a": 4.951, "c": 4.192}, "sites": [["Cr", "1a", 0, 0, 0], ["Rh", "2d", "1/3", "2/3", 0.5], ["O", "6k", 0.3314, 0, 0.2442]], "relaxed_in": "r²SCAN", "starting_structure": "a calculated one from the Alexandria database"}, "values": {"anisotropy_constant_MJ_per_m3": null}, "ground_state": {"method": "r²SCAN", "program": "dft", "energy_above_hull_meV_per_atom": 125, "magnetic_order": "ferrimagnetic"}, "notes_on_the_results": {"notes": ["None of the figures below is given as a value, since it is an oxide or a halide that comes out as a metal, which is often false and then spoils the anisotropy.", "Spin–orbit coupling is added to the collinear state by second variation. In r²SCAN the spin moments within atomic spheres are Cr 1.92, Rh −0.45, O −0.20 μB. The magnetic atoms are taken to be those of Cr.", "The spins come out lying in the plane at right angles to c. Along c they cost 3.91 meV per magnetic atom more, so K = −7.04 MJ/m³, to within about 0.25 from the k-points and their smearing.", "Orbital moments within atomic spheres, in second variation, with the spins along c and then along [1 −1 0], and positive where parallel to the atom's spin: Cr −0.021 and −0.032; Rh 0.016 and 0.048; O 0.005 and 0.009 μB.", "The remaining notes are on the crystal's structure and ground state.", "The crystal lies 125 meV per atom above another structure of this formula, one built by analogy with a form of Rh₂MoO₆, in space group P4_2/mnm.", "The ground state leaves out spin–orbit coupling, which is strong on Rh, and can change or remove the moments, and with them the order and any gap."]}, "run_times": {"this_property": ["r²SCAN single point with force-theorem magnetic anisotropy, 2 runs (9 atoms, 576 k-points, spin-polarised): 11 s and 60 s (4,608-point k-mesh for the non-self-consistent bands) on 16 vCPUs.", "pymatgen, Ewald sums of magnetic dipoles: 1 s on 4 vCPUs (AMD EPYC).", "Together these used 19 vCPU-minutes."]}}